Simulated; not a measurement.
{"material": "GaAs₀.₈₁₂₅Sb₀.₁₈₇₅/Ge on Ge(110)", "family": "junctions between semiconductors of different families", "design": {"substrate": "Ge", "face": "110", "first": "GaAs0.8125Sb0.1875", "second": "Ge"}, "junction": "GaAs₀.₈₁₂₅Sb₀.₁₈₇₅/Ge on Ge(110)", "substrate": "Ge", "face": "110", "method": "VASP. Each layer is strained to the substrate's lattice and relaxed in r²SCAN+rVV10. Its band edges are HSE06's, plus the shift that spin–orbit coupling gives the valence edge in r²SCAN. A superlattice of the two, relaxed in r²SCAN, lines them up. An alloy's conduction edge is the centre of its lowest unfolded valley. Its valence edge comes from the centre of its cell's three top levels, split again by the standard three-band formula, with its parents' calculated splitting under this strain and the cell's own strength of spin–orbit coupling.", "check_against_measurements": {"summary": "Against 14 measured junctions between families, the barrier for holes missed by 0.38 eV on average and by up to 0.75. Ten have germanium or its tin alloy as one side, six of them from one laboratory, and all ten steps came out too large in size. Only two join a III–V to a II–VI, and both came out about 0.2 eV too small. The other two, with silicon and copper chloride, came out 0.6 eV too small, and silicon-rich layers were left out of these rules after that was seen. Ten were measured on (001), where the offset depends on the interface's make-up, and all were calculated on (110). Barriers for electrons missed by 0.34 on average, their changes were no better than predicting none, and the gaps weren't scored.", "properties": {"barrier for holes": {"bar": "missed, with values 0.38 eV off on average against a bar of 0.34, though its error in a change is 0.17 where predicting no change has 0.49", "least_change_taken_as_resolved": "0.65 eV"}}, "failed": {"barrier for electrons": "an error in a change of 0.34 eV, against a bar of 0.17 and 0.33 for predicting no change"}}, "limits": "The atoms are at rest and the interfaces abrupt. Each layer is taken as coherent and uniform, whether or not it could be grown so. This method's gaps are mostly too small, by up to about 0.3 eV in cubic III–V compounds, 0.5 in cubic II–VI ones and 0.9 in ZnO, so it can close a narrow gap that is really open. Real interfaces between families mix and dope each other, which is left out. Against the centre of the top levels in cells of 256 atoms, in r²SCAN without spin–orbit coupling, an alloy's valence edge was mostly within 0.04 eV, but up to 0.12 too low in alloys of very unlike anions, whose highest, partly localised level lay up to 0.18 above it. The small cell also mixes the valleys, so the conduction edge can lie 0.3 eV above the cell's lowest level, and is then uncertain by about 0.1.", "definition": "A barrier is the step in energy that a carrier meets in passing from the first layer into the second, as the mean of the superlattice's two interfaces. For electrons it is the second layer's conduction edge less the first's, and for holes the first layer's valence edge less the second's.", "barriers_eV": {"HSE06": {"electrons": -0.059, "holes": -0.291}, "HSE06 with spin–orbit coupling": {"electrons": -0.059, "holes": -0.268}}, "alignment_as_calculated": "of type I, with both carriers in the second layer, though its smaller barrier is near enough to zero for the method's error to change the type", "first_layer": {"material": "GaAs0.8125Sb0.1875", "cell": "one special quasirandom structure of 32 atoms", "unstrained_a_by_Vegards_law_A": 5.737, "mean_strain_in_plane_percent": -1.52, "strain_along_growth_axis_percent": 0.96, "mean_tensile_stress_in_plane_GPa": -2.4, "mean_bond_lengths_A": {"Ga–As": 2.444, "Ga–Sb": 2.577}, "band_gap_eV": {"HSE06": 1.162, "HSE06 with spin–orbit coupling": 1.043}, "HSE06_valleys_above_conduction_edge_eV": {"Γ": [0.0], "L": [0.41, 0.41, 0.15, 0.15], "Δ": [0.58, 0.58, 0.36], "X": [0.65, 0.65, 0.39]}, "splitting_of_top_two_valence_bands_from_its_parents_under_this_strain_eV": 0.106, "small_cells_own_highest_level_above_the_valence_edge_eV": 0.067, "structure_before_relaxing": {"cell_A": [[7.99, 0.0, 0.0], [0.0, 11.3, 0.0], [0.0, 0.0, 8.188]], "symbols": ["Ga", "As", "Ga", "As", "Ga", "As", "Ga", "As", "Ga", "As", "Ga", "As", "Ga", "As", "Ga", "Sb", "Ga", "As", "Ga", "As", "Ga", "As", "Ga", "Sb", "Ga", "As", "Ga", "As", "Ga", "As", "Ga", "Sb"], "positions_A": [[0.0, 0.0, 1.024], [0.0, 1.412, 3.071], [1.998, 2.825, 3.071], [1.998, 4.238, 1.024], [0.0, 0.0, 5.118], [0.0, 1.412, 7.165], [1.998, 2.825, 7.165], [1.998, 4.238, 5.118], [0.0, 5.65, 1.024], [0.0, 7.062, 3.071], [1.998, 8.475, 3.071], [1.998, 9.888, 1.024], [0.0, 5.65, 5.118], [0.0, 7.062, 7.165], [1.998, 8.475, 7.165], [1.998, 9.888, 5.118], [3.995, 0.0, 1.024], [3.995, 1.412, 3.071], [5.993, 2.825, 3.071], [5.993, 4.238, 1.024], [3.995, 0.0, 5.118], [3.995, 1.412, 7.165], [5.993, 2.825, 7.165], [5.993, 4.238, 5.118], [3.995, 5.65, 1.024], [3.995, 7.062, 3.071], [5.993, 8.475, 3.071], [5.993, 9.888, 1.024], [3.995, 5.65, 5.118], [3.995, 7.062, 7.165], [5.993, 8.475, 7.165], [5.993, 9.888, 5.118]]}, "structure_after_relaxing": {"cell_A": [[7.99, 0.0, 0.0], [0.0, 11.3, 0.0], [0.0, 0.0, 8.191]], "symbols": ["Ga", "As", "Ga", "As", "Ga", "As", "Ga", "As", "Ga", "As", "Ga", "As", "Ga", "As", "Ga", "Sb", "Ga", "As", "Ga", "As", "Ga", "As", "Ga", "Sb", "Ga", "As", "Ga", "As", "Ga", "As", "Ga", "Sb"], "positions_A": [[0.012, -0.02, 1.024], [0.015, 1.428, 3.021], [1.998, 2.859, 3.052], [1.998, 4.225, 1.024], [-0.002, 0.173, 5.119], [0.015, 1.428, 7.218], [1.998, 2.859, 7.187], [1.998, 4.228, 5.119], [0.007, 5.613, 1.024], [0.017, 7.026, 3.025], [1.998, 8.435, 2.965], [1.998, 9.878, 1.024], [0.087, 5.729, 5.119], [0.017, 7.026, 7.214], [1.998, 8.435, 7.274], [1.998, 9.879, 5.119], [3.983, -0.02, 1.024], [3.98, 1.428, 3.021], [5.993, 2.788, 2.964], [5.993, 4.233, 1.024], [3.997, 0.173, 5.119], [3.98, 1.428, 7.218], [5.993, 2.788, 7.275], [5.993, 4.223, 5.119], [3.989, 5.613, 1.024], [3.978, 7.026, 3.025], [5.993, 8.409, 2.981], [5.993, 9.87, 1.024], [3.908, 5.729, 5.119], [3.978, 7.026, 7.214], [5.993, 8.409, 7.258], [5.993, 9.875, 5.12]]}}, "second_layer": {"material": "Ge", "cell": "four atoms", "unstrained_a_by_Vegards_law_A": 5.65, "mean_strain_in_plane_percent": 0.0, "strain_along_growth_axis_percent": -0.0, "mean_tensile_stress_in_plane_GPa": -0.1, "mean_bond_lengths_A": {"Ge–Ge": 2.447}, "band_gap_eV": {"HSE06": 0.812, "HSE06 with spin–orbit coupling": 0.716}, "HSE06_valleys_above_conduction_edge_eV": {"L": [-0.0, -0.0, 0.0, 0.0], "Γ": [0.09], "Δ": [0.24, 0.24, 0.24], "X": [0.44, 0.44, 0.44]}, "r2SCAN_splitting_of_top_two_valence_bands_eV": 0.0, "structure_before_relaxing": {"cell_A": [[3.995, 0.0, 0.0], [0.0, 5.65, 0.0], [0.0, 0.0, 3.995]], "symbols": ["Ge", "Ge", "Ge", "Ge"], "positions_A": [[0.0, 0.0, 0.999], [0.0, 1.412, 2.996], [1.998, 2.825, 2.996], [1.998, 4.238, 0.999]]}, "structure_after_relaxing": {"cell_A": [[3.995, 0.0, 0.0], [0.0, 5.65, 0.0], [0.0, 0.0, 3.995]], "symbols": ["Ge", "Ge", "Ge", "Ge"], "positions_A": [[0.0, 0.0, 0.999], [0.0, 1.412, 2.996], [1.998, 2.825, 2.996], [1.998, 4.238, 0.999]]}}, "superlattice_before_relaxing": {"cell_A": [[7.99, 0.0, 0.0], [0.0, 11.3, 0.0], [0.0, 0.0, 32.363]], "symbols": ["Ga", "As", "Ga", "As", "Ga", "As", "Ga", "As", "Ga", "As", "Ga", "As", "Ga", "As", "Ga", "Sb", "Ga", "As", "Ga", "As", "Ga", "As", "Ga", "Sb", "Ga", "As", "Ga", "As", "Ga", "As", "Ga", "Sb", "Ga", "As", "Ga", "As", "Ga", "As", "Ga", "As", "Ga", "As", "Ga", "As", "Ga", "As", "Ga", "Sb", "Ga", "As", "Ga", "As", "Ga", "As", "Ga", "Sb", "Ga", "As", "Ga", "As", "Ga", "As", "Ga", "Sb", "Ge", "Ge", "Ge", "Ge", "Ge", "Ge", "Ge", "Ge", "Ge", "Ge", "Ge", "Ge", "Ge", "Ge", "Ge", "Ge", "Ge", "Ge", "Ge", "Ge", "Ge", "Ge", "Ge", "Ge", "Ge", "Ge", "Ge", "Ge", "Ge", "Ge", "Ge", "Ge", "Ge", "Ge", "Ge", "Ge", "Ge", "Ge", "Ge", "Ge", "Ge", "Ge", "Ge", "Ge", "Ge", "Ge", "Ge", "Ge", "Ge", "Ge", "Ge", "Ge", "Ge", "Ge", "Ge", "Ge", "Ge", "Ge", "Ge", "Ge", "Ge", "Ge", "Ge", "Ge"], "positions_A": [[0.012, 11.28, 1.024], [0.015, 1.428, 3.021], [1.998, 2.859, 3.052], [1.998, 4.225, 1.024], [7.989, 0.173, 5.119], [0.015, 1.428, 7.218], [1.998, 2.859, 7.187], [1.998, 4.228, 5.119], [0.007, 5.613, 1.024], [0.017, 7.026, 3.025], [1.998, 8.435, 2.965], [1.998, 9.878, 1.024], [0.087, 5.729, 5.119], [0.017, 7.026, 7.214], [1.998, 8.435, 7.274], [1.998, 9.879, 5.119], [3.983, 11.28, 1.024], [3.98, 1.428, 3.021], [5.993, 2.788, 2.964], [5.993, 4.233, 1.024], [3.997, 0.173, 5.119], [3.98, 1.428, 7.218], [5.993, 2.788, 7.275], [5.993, 4.223, 5.119], [3.989, 5.613, 1.024], [3.978, 7.026, 3.025], [5.993, 8.409, 2.981], [5.993, 9.87, 1.024], [3.908, 5.729, 5.119], [3.978, 7.026, 7.214], [5.993, 8.409, 7.258], [5.993, 9.875, 5.12], [0.012, 11.28, 9.215], [0.015, 1.428, 11.212], [1.998, 2.859, 11.243], [1.998, 4.225, 9.215], [7.989, 0.173, 13.311], [0.015, 1.428, 15.409], [1.998, 2.859, 15.379], [1.998, 4.228, 13.311], [0.007, 5.613, 9.215], [0.017, 7.026, 11.216], [1.998, 8.435, 11.156], [1.998, 9.878, 9.215], [0.087, 5.729, 13.311], [0.017, 7.026, 15.405], [1.998, 8.435, 15.465], [1.998, 9.879, 13.311], [3.983, 11.28, 9.215], [3.98, 1.428, 11.212], [5.993, 2.788, 11.156], [5.993, 4.233, 9.215], [3.997, 0.173, 13.311], [3.98, 1.428, 15.409], [5.993, 2.788, 15.466], [5.993, 4.223, 13.311], [3.989, 5.613, 9.215], [3.978, 7.026, 11.216], [5.993, 8.409, 11.172], [5.993, 9.87, 9.215], [3.908, 5.729, 13.311], [3.978, 7.026, 15.405], [5.993, 8.409, 15.449], [5.993, 9.875, 13.311], [7.99, 0.0, 17.381], [7.99, 1.412, 19.379], [1.998, 2.825, 19.379], [1.998, 4.238, 17.381], [7.99, 0.0, 21.376], [7.99, 1.412, 23.374], [1.998, 2.825, 23.374], [1.998, 4.238, 21.376], [7.99, 0.0, 25.371], [7.99, 1.412, 27.369], [1.998, 2.825, 27.369], [1.998, 4.238, 25.371], [7.99, 0.0, 29.367], [7.99, 1.412, 31.364], [1.998, 2.825, 31.364], [1.998, 4.238, 29.367], [7.99, 5.65, 17.381], [7.99, 7.062, 19.379], [1.998, 8.475, 19.379], [1.998, 9.888, 17.381], [7.99, 5.65, 21.376], [7.99, 7.062, 23.374], [1.998, 8.475, 23.374], [1.998, 9.888, 21.376], [7.99, 5.65, 25.371], [7.99, 7.062, 27.369], [1.998, 8.475, 27.369], [1.998, 9.888, 25.371], [7.99, 5.65, 29.367], [7.99, 7.062, 31.364], [1.998, 8.475, 31.364], [1.998, 9.888, 29.367], [3.995, 0.0, 17.381], [3.995, 1.412, 19.379], [5.993, 2.825, 19.379], [5.993, 4.238, 17.381], [3.995, 0.0, 21.376], [3.995, 1.412, 23.374], [5.993, 2.825, 23.374], [5.993, 4.238, 21.376], [3.995, 0.0, 25.371], [3.995, 1.412, 27.369], [5.993, 2.825, 27.369], [5.993, 4.238, 25.371], [3.995, 0.0, 29.367], [3.995, 1.412, 31.364], [5.993, 2.825, 31.364], [5.993, 4.238, 29.367], [3.995, 5.65, 17.381], [3.995, 7.062, 19.379], [5.993, 8.475, 19.379], [5.993, 9.888, 17.381], [3.995, 5.65, 21.376], [3.995, 7.062, 23.374], [5.993, 8.475, 23.374], [5.993, 9.888, 21.376], [3.995, 5.65, 25.371], [3.995, 7.062, 27.369], [5.993, 8.475, 27.369], [5.993, 9.888, 25.371], [3.995, 5.65, 29.367], [3.995, 7.062, 31.364], [5.993, 8.475, 31.364], [5.993, 9.888, 29.367]]}, "superlattice_after_relaxing": {"cell_A": [[7.99, 0.0, 0.0], [0.0, 11.3, 0.0], [0.0, 0.0, 32.363]], "symbols": ["Ga", "As", "Ga", "As", "Ga", "As", "Ga", "As", "Ga", "As", "Ga", "As", "Ga", "As", "Ga", "Sb", "Ga", "As", "Ga", "As", "Ga", "As", "Ga", "Sb", "Ga", "As", "Ga", "As", "Ga", "As", "Ga", "Sb", "Ga", "As", "Ga", "As", "Ga", "As", "Ga", "As", "Ga", "As", "Ga", "As", "Ga", "As", "Ga", "Sb", "Ga", "As", "Ga", "As", "Ga", "As", "Ga", "Sb", "Ga", "As", "Ga", "As", "Ga", "As", "Ga", "Sb", "Ge", "Ge", "Ge", "Ge", "Ge", "Ge", "Ge", "Ge", "Ge", "Ge", "Ge", "Ge", "Ge", "Ge", "Ge", "Ge", "Ge", "Ge", "Ge", "Ge", "Ge", "Ge", "Ge", "Ge", "Ge", "Ge", "Ge", "Ge", "Ge", "Ge", "Ge", "Ge", "Ge", "Ge", "Ge", "Ge", "Ge", "Ge", "Ge", "Ge", "Ge", "Ge", "Ge", "Ge", "Ge", "Ge", "Ge", "Ge", "Ge", "Ge", "Ge", "Ge", "Ge", "Ge", "Ge", "Ge", "Ge", "Ge", "Ge", "Ge", "Ge", "Ge", "Ge", "Ge"], "positions_A": [[0.006, 11.269, 1.017], [0.018, 1.366, 3.04], [1.998, 2.798, 3.055], [1.998, 4.195, 1.036], [7.989, 0.111, 5.126], [0.015, 1.364, 7.218], [1.998, 2.793, 7.177], [1.998, 4.167, 5.118], [0.003, 5.612, 0.992], [0.02, 6.949, 3.039], [1.998, 8.36, 2.935], [1.998, 9.841, 1.002], [0.087, 5.664, 5.128], [0.015, 6.965, 7.212], [1.998, 8.372, 7.251], [1.998, 9.816, 5.09], [3.99, 11.269, 1.017], [3.977, 1.366, 3.04], [5.993, 2.718, 2.936], [5.993, 4.194, 0.996], [3.997, 0.111, 5.126], [3.98, 1.364, 7.218], [5.993, 2.722, 7.255], [5.993, 4.159, 5.094], [3.992, 5.612, 0.992], [3.975, 6.949, 3.039], [5.993, 8.323, 2.965], [5.993, 9.835, 1.039], [3.909, 5.664, 5.128], [3.98, 6.965, 7.212], [5.993, 8.349, 7.236], [5.993, 9.812, 5.094], [0.012, 11.215, 9.206], [0.015, 1.361, 11.198], [1.998, 2.792, 11.212], [1.998, 4.163, 9.195], [7.989, 0.097, 13.29], [0.016, 1.412, 15.36], [1.998, 2.865, 15.374], [1.998, 4.159, 13.267], [0.006, 5.549, 9.206], [0.015, 6.964, 11.203], [1.998, 8.37, 11.137], [1.998, 9.812, 9.195], [0.087, 5.655, 13.287], [0.019, 6.998, 15.363], [1.998, 8.422, 15.498], [1.998, 9.804, 13.298], [3.983, 11.215, 9.206], [3.98, 1.361, 11.198], [5.993, 2.72, 11.136], [5.993, 4.167, 9.196], [3.996, 0.097, 13.29], [3.979, 1.412, 15.36], [5.993, 2.779, 15.496], [5.993, 4.149, 13.294], [3.99, 5.549, 9.206], [3.98, 6.964, 11.203], [5.993, 8.348, 11.148], [5.993, 9.808, 9.193], [3.908, 5.655, 13.287], [3.976, 6.998, 15.363], [5.993, 8.387, 15.468], [5.993, 9.801, 13.291], [7.996, 0.017, 17.393], [7.987, 1.482, 19.367], [1.998, 2.89, 19.379], [1.998, 4.263, 17.36], [7.991, 0.064, 21.373], [7.991, 1.476, 23.376], [1.998, 2.89, 23.387], [1.998, 4.298, 21.382], [7.991, 0.063, 25.377], [7.991, 1.477, 27.377], [1.998, 2.891, 27.396], [1.998, 4.299, 25.39], [7.991, 0.076, 29.38], [7.986, 1.424, 31.422], [1.998, 2.828, 31.36], [1.998, 4.31, 29.4], [7.992, 5.658, 17.419], [7.988, 7.146, 19.373], [1.998, 8.554, 19.415], [1.998, 9.911, 17.395], [7.99, 5.714, 21.37], [7.991, 7.123, 23.376], [1.998, 8.536, 23.398], [1.998, 9.952, 21.409], [7.99, 5.712, 25.377], [7.991, 7.123, 27.377], [1.998, 8.537, 27.388], [1.998, 9.949, 25.391], [7.99, 5.726, 29.383], [7.988, 7.087, 31.415], [1.998, 8.49, 31.326], [1.998, 9.964, 29.376], [3.989, 0.017, 17.393], [3.998, 1.482, 19.367], [5.993, 2.897, 19.414], [5.993, 4.262, 17.401], [3.995, 0.064, 21.374], [3.995, 1.476, 23.376], [5.993, 2.888, 23.397], [5.993, 4.3, 21.405], [3.994, 0.063, 25.377], [3.995, 1.477, 27.377], [5.993, 2.889, 27.388], [5.993, 4.299, 25.391], [3.994, 0.076, 29.38], [3.999, 1.424, 31.422], [5.993, 2.835, 31.329], [5.993, 4.312, 29.379], [3.993, 5.658, 17.419], [3.998, 7.146, 19.373], [5.993, 8.565, 19.4], [5.993, 9.907, 17.36], [3.996, 5.714, 21.37], [3.994, 7.123, 23.376], [5.993, 8.536, 23.394], [5.993, 9.954, 21.403], [3.995, 5.712, 25.377], [3.994, 7.123, 27.377], [5.993, 8.537, 27.391], [5.993, 9.949, 25.392], [3.996, 5.726, 29.383], [3.998, 7.087, 31.415], [5.993, 8.501, 31.343], [5.993, 9.966, 29.382]]}, "run_times": ["r²SCAN+rVV10 relaxation of a strained layer in VASP, 2 runs (4 to 32 atoms): 65 to 1,695 s each on 16 vCPUs (AMD EPYC, Intel Xeon).", "r²SCAN and HSE06 levels of a strained layer in VASP, 2 runs (4 to 32 atoms): 246 to 2,529 s each on 16 vCPUs (AMD EPYC, Intel Xeon).", "r²SCAN levels of a strained layer, without and with spin–orbit coupling, in VASP, 2 runs (4 to 32 atoms): 62 to 1,064 s each on 16 vCPUs (AMD EPYC, Intel Xeon).", "r²SCAN relaxation of the superlattice in VASP (128 atoms): 2,982 s on 60 vCPUs (AMD EPYC)."]}